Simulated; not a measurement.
{"material": "amorphous Ge₅₈Si₄₂ oxide", "nominal_atomic_percent": {"Ge": 19.33, "O": 66.67, "Si": 14.0}, "how_its_cells_were_made": "The learned potential PET-MAD-S 1.6 cooled 6 melts of about 100 atoms (starting temperature 3900 to 4400 K) at 85 to 96 K/ps, with its pressure corrected to DFT's, to 45% of their starting temperature, and then to 300 K in a few ps. VASP, in r²SCAN+rVV10 without spin, then relaxed each glass's atoms and volume at 0 K. Springs kept the hot anions from pairing. So fast a quench leaves more disorder than a real glass has, and the composition may really crystallise or unmix.", "cell": "Number 6 of 6. One cell's values scatter about the glass's.", "atoms_in_the_cell": {"Ge": 20, "O": 68, "Si": 14}, "structure": {"method": "A learned potential's quench, last relaxed in r²SCAN+rVV10 by our DFT code.", "cubic_cell_side_angstrom": 11.771, "positions_angstrom": {"Ge": [[10.79, 8.81, 4.18], [2.05, 2.74, 7.58], [7.53, 9.88, 9.18], [5.07, 8.92, 10.47], [7.65, 5.06, 9.78], [5.66, 10.64, 6.61], [5.55, 3.68, 4.72], [9.54, 0.02, 8.04], [1.87, 0.95, 1.29], [10.99, 1.61, 11.41], [3.57, 4.37, 9.66], [7.92, 2.05, 0.37], [1.82, 10.09, 3.15], [0.52, 0.2, 8.77], [8.34, 10.93, 5.14], [9.63, 3.25, 7.74], [9.61, 3.86, 4.68], [8.94, 5.3, 0.59], [2.76, 8.41, 0.55], [6.18, 7.01, 5.12]], "O": [[10.67, 5.24, 0.58], [9.38, 1.15, 0.1], [11.11, 11.05, 7.85], [6.81, 10.1, 5.39], [9.88, 7.71, 3.19], [3.48, 1.76, 7.71], [8.37, 6.14, 10.91], [6.78, 9.27, 10.63], [11.03, 3.19, 10.66], [2.07, 3.97, 8.85], [8.58, 3.9, 8.95], [3.44, 5.56, 10.9], [4.74, 7.98, 4.53], [9.72, 9.92, 4.98], [2.5, 7.67, 6.1], [8.4, 8.62, 8.36], [4.2, 10.42, 10.27], [2.84, 9.25, 2.04], [8.86, 3.31, 6.18], [5.1, 3.25, 6.34], [1.85, 0.01, 2.75], [2.94, 2.27, 1.62], [2.64, 9.78, 4.63], [8.27, 3.74, 0.21], [5.39, 0.57, 6.35], [5.26, 6.91, 6.69], [1.26, 4.49, 11.74], [6.72, 2.45, 4.37], [6.23, 4.21, 10.24], [8.7, 11.14, 9.43], [9.1, 2.84, 3.37], [4.54, 5.17, 8.45], [4.43, 8.13, 0.11], [4.26, 3.37, 3.62], [1.66, 3.74, 3.44], [7.25, 1.66, 1.9], [8.52, 0.03, 6.65], [9.23, 5.53, 4.43], [3.26, 4.85, 1.68], [1.9, 6.92, 0.75], [1.99, 11.12, 9.11], [0.14, 9.6, 3.1], [0.25, 1.57, 1.05], [0.73, 1.65, 7.84], [7.03, 6.29, 8.55], [6.19, 10.45, 8.25], [1.04, 5.74, 5.05], [9.84, 1.69, 8.45], [11.08, 4.23, 7.68], [0.51, 6.58, 7.51], [7.29, 7.47, 3.79], [1.93, 3.45, 6.02], [5.99, 2.07, 8.5], [9.64, 6.39, 7.99], [11.56, 0.38, 10.35], [4.2, 2.84, 10.28], [1.93, 9.38, 11.12], [6.65, 1.69, 11.0], [11.68, 8.07, 5.47], [8.28, 0.33, 3.87], [11.43, 5.67, 9.86], [8.29, 5.97, 2.0], [6.14, 5.28, 4.62], [2.5, 0.17, 11.64], [4.25, 9.65, 6.56], [4.89, 7.76, 9.17], [11.3, 3.56, 4.87], [7.74, 7.19, 6.19]], "Si": [[3.58, 8.69, 5.42], [8.64, 6.68, 3.42], [1.01, 7.03, 6.02], [3.04, 3.54, 2.62], [5.8, 2.64, 10.01], [7.83, 1.81, 3.4], [11.55, 4.65, 11.12], [5.01, 1.89, 7.2], [8.27, 7.18, 7.66], [5.31, 6.55, 8.21], [2.47, 5.45, 0.42], [2.63, 10.75, 10.55], [1.03, 4.14, 4.86], [11.13, 5.76, 8.27]]}}, "density": {"method": "The volume that VASP's r²SCAN+rVV10 gave after the learned potential's quench.", "known_error": "It was 4% from the measured density (root mean square) in 45 oxide glasses and dense films.", "g_per_cm3": 2.99}, "thermal_conductivity": {"method": "Calculated by the harmonic theory of Allen and Feldman, in r²SCAN+rVV10 without spin, by our plane-wave PAW DFT code. That relaxed the cell's atoms again at its volume, to 0.003 eV/Å, and found its force constants by perturbation theory, at 500 eV and Γ. They were interpolated to 4×4×4 wavevectors, with the long-ranged forces of the Born charges. A mode's diffusivity sums its couplings to the others by the heat flux, and we gave that sum's delta function a Gaussian's standard deviation of 1.2 meV, which is four spacings of the lower half of the modes. The modes have Bose–Einstein statistics, and the structure is frozen at every temperature. Anharmonicity, the long free paths of sound waves, any electrons' heat and a film's interfaces are left out.", "known_error": "It usually reads low, and it failed its check on films. For about 55 bulk oxide glasses at room temperature, it gave a median 0.8 of the measured value, and 0.65 to 1.1 for eight in ten. About a quarter of those were measured as diffusivities, which we multiplied by our own heat capacities. For 19 oxide and nitride films the median was 0.8 too, but that range was 0.5 to 1.6, and it predicted the changes between one laboratory's films no better than assuming none. In–Zn and In–Ga–Zn oxides read 0.45 to 0.75, and no oxide of Hf or Zr could be checked. Other temperatures are nearly unchecked, and the cold values can be much lower still, as Si₃N₄'s was at 100 K.", "at_300_k_w_per_m_k": 0.708, "along_x_y_and_z_at_300_k_w_per_m_k": [0.763, 0.666, 0.695], "by_temperature_w_per_m_k": {"100 K": 0.445, "150 K": 0.561, "200 K": 0.63, "250 K": 0.675, "300 K": 0.708, "400 K": 0.753, "500 K": 0.781, "600 K": 0.8}}, "dielectric_response": {"method": "Perturbation theory in r²SCAN+rVV10 by our DFT code, on a shifted 2×2×2 mesh, with the ions' part from the harmonic modes at Γ. One soft mode can dominate that part in a cell.", "known_error": "These weren't themselves checked against measurements. In 356 oxide cells both constants were a median 2% above those of a method in VASP, whose static constant erred by about 25% against measured oxides. That one was 1.6 to 1.8 times too high for five of nine films with much La or Zr, and only 0.4 to 0.6 of the four highest measured constants, those of Nb₂O₅, SrTa₂O₆, LaLuO₃ and a bismuth borate.", "electronic_dielectric_constant": 2.36, "static_dielectric_constant": 4.99, "mean_born_charges_e": {"Ge": 3.27, "O": -1.64, "Si": 3.32}}, "run_times": ["r²SCAN+rVV10 relaxation, perturbation theory with a field and Allen–Feldman sums in our DFT code (102 atoms): 688 s on 16 vCPUs (AMD EPYC)."]}